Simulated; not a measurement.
{"formula": "NbAu8Al2", "space_group": "C2/m", "property": "Mössbauer parameters", "of": {"nucleus": "197Au"}, "method": {"name": "r²SCAN", "program": "dft", "known_error": "Those of linear gold(I) were 11 to 38% too small, and those of square-planar gold(III) up to 1.9 mm/s off, most of all where the measured one is near zero."}, "notes": ["Spin–orbit coupling is left out, which can move the gradients at and beside Au. In our tests it moved some heavy elements' by next to nothing, and Bi's in Bi₂Se₃ by over half.", "Where the asymmetry is near 1, the signs and Vzz's axis say little."], "structure": {"cell": {"a": 18.345, "b": 2.916, "c": 7.302, "beta": 105.22}, "sites": [["Nb", "2a", 0, 0, 0], ["Au", "4i", 0.0977, 0, 0.7401], ["Au", "4i", 0.18, 0, 0.464], ["Au", "4i", 0.3493, 0, 0.9065], ["Au", "4i", 0.4589, 0, 0.6541], ["Al", "4i", 0.2765, 0, 0.2104]], "relaxed_in": "r²SCAN", "starting_structure": "a calculated one from the Alexandria database"}, "values": {"sites": {"Au1": {"isomer_shift_mm_per_s": null, "quadrupole_splitting_mm_per_s": -0.78, "Vzz_1e21_V_per_m2": -7.22, "asymmetry": 0.35, "Vzz_axis": "at 42° to its shortest bond (to Al)"}, "Au2": {"isomer_shift_mm_per_s": null, "quadrupole_splitting_mm_per_s": 0.79, "Vzz_1e21_V_per_m2": 6.49, "asymmetry": 0.99}, "Au3": {"isomer_shift_mm_per_s": null, "quadrupole_splitting_mm_per_s": 1.02, "Vzz_1e21_V_per_m2": 8.59, "asymmetry": 0.88, "Vzz_axis": "at 85° to its shortest bond (to Al)"}, "Au4": {"isomer_shift_mm_per_s": null, "quadrupole_splitting_mm_per_s": 1.33, "Vzz_1e21_V_per_m2": 12.2, "asymmetry": 0.36, "Vzz_axis": "along c"}}}, "ground_state": {"method": "r²SCAN", "program": "dft", "energy_above_hull_meV_per_atom": 93, "magnetic_order": "none"}, "notes_on_the_results": {"notes": ["The parameters are for atoms at rest. Velocities are for the γ ray of 77.3 keV. The splitting has the sign of eQVzz, for the ground level's tabulated quadrupole moment Q of +547 mb (Stone, IAEA, INDC(NDS)-0833, 2021). A site's number counts its element's sites in the structure's order.", "At Au1 the isomer shift comes out as +0.88 mm/s.", "At Au2 the isomer shift comes out as +0.59 mm/s.", "At Au2 the asymmetry is so near 1 that the quadrupole splitting and Vzz have no sign.", "At Au3 the isomer shift comes out as +1.87 mm/s.", "At Au4 the isomer shift comes out as +1.64 mm/s.", "By Löwdin's projections in the DFT code, Au1's d orbitals hold 9.67 electrons, and dxy + dx²−y² − (dxz + dyz)/2 − dz² is +0.07, with z along the axis of Vzz; Au3's d orbitals hold 9.64 electrons, and dxy + dx²−y² − (dxz + dyz)/2 − dz² is −0.04, with z along the axis of Vzz; Au4's d orbitals hold 9.68 electrons, and dxy + dx²−y² − (dxz + dyz)/2 − dz² is +0.03, with z along the axis of Vzz. These counts move charge from anions to cations, so they compare only between sites with like neighbours, and to about 0.03 electron. A positive imbalance makes Vzz more positive, but uneven p orbitals, which aren't counted, often outweigh it.", "The isomer shift is against a source in Pt, from the density at the nucleus by a straight line that is fitted to the measured shifts of 12 sites. It misses those by nearly a fifth of their range, so the shift isn't given as a value."]}, "run_times": {"this_property": ["r²SCAN single point with electric field gradients (11 atoms, 1,125 k-points): 54 s on 16 vCPUs (Intel Xeon).", "r²SCAN single point with electric field gradients on a coarser k-mesh as a check (11 atoms, 560 k-points): 1.9 min on 4 vCPUs (Intel Xeon).", "r²SCAN single point (11 atoms, 560 k-points): 29 s on 16 vCPUs (Intel Xeon).", "Together these used 30 vCPU-minutes."]}}